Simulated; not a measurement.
{"fragment": "MoO2F", "formula": "MoO2F", "face": "Mo(110)", "about": "Part of a network of reactions for the thermal atomic layer deposition of Mo on itself. The slab was cut from the crystal at rev-vdW-DF2's lattice (a = 3.149 Å), and is 6.7 Å thick, with its lowest 50% of atoms held. In rev-vdW-DF2's tests of this slab with Cl, CO and an adatom, a finer k-mesh than the energies' moved an energy of adsorption by up to 0.03 eV (1.5%), a wider cell (where the site was the same) by 0.02 eV (0.8%), and more held layers by 0.02 eV (0.9%), where the percentages are of those energies' mean size. ", "method": "Plane-wave PAW DFT. rev-vdW-DF2 made the structures and vibrations, from starts that learned potentials proposed, and r²SCAN+rVV10, optB88-vdW and RPBE are single points on those structures. optB88-vdW is close kin to rev-vdW-DF2, so their agreement shows little, and RPBE has no dispersion, so it binds large fragments too weakly. A star marks what is adsorbed. Each fragment is alone in its cell on a clean face, where a film that grows is crowded and rough. Energies are electronic, with no zero-point energy unless they say so. The slab is Mo64, with its lowest 32 atoms held, in a cell of 1.12 nm² by 22.5 Å, with a dipole correction. Its k-mesh is 2×2 shifted for structures and 3×3 for energies, which are extrapolated from a Gaussian smearing of 0.2 eV. Each energy had a search for lower electronic states. rev-vdW-DF2's also tested for a magnet, and the other methods have spin only where it found one. Free molecules and solids were relaxed in rev-vdW-DF2 too, in cells and meshes of their own, and each method has one cutoff for them and the slab. Atoms count as bonded within 1.22 times the sum of their covalent radii plus 0.1 Å, and hollows of different stacking aren't told apart. Wavenumbers are with the slab held still, so by the reduced mass the stretch of a bond to one of its atoms is too low, by up to about half where that atom is much the lighter.", "search": "The learned potential PET-MAD relaxed 112 starts, which were made by docking it at random sites. It then tried 64 changes to the lowest. Another learned potential relaxed 144 more starts. DFT relaxed 5 of the proposed structures.", "known_errors": ["Against 9 binding energies of H, O and small molecules on Ru, Rh and Ir, derived from measurements, the mean absolute error was 0.33 eV (29% of the mean size) in rev-vdW-DF2, 0.49 (43%) in r²SCAN+rVV10, 0.33 (29%) in optB88-vdW and 0.29 (25%) in RPBE. In rev-vdW-DF2, all of them were too strong. RPBE's error is mostly that of NH₃ and two alkanes, which it binds too weakly or not at all. In rev-vdW-DF2, 7 differences between them of over 0.2 eV (0.61 on average) were 25% off, and 100% had the right sign. So rev-vdW-DF2 missed our pass mark (0.2 eV and 25%, with differences under 50% off and 85% right in sign). Trends between faces are barely tested. No measured case had a halogen, a precursor or a large ligand, or was on Mo or a compound.", "In all 26 whole reactions that were checked against tabulated enthalpies (of metal halides, carbonyls and RuO₄), all four methods put the way from the gaseous precursor to the film too far uphill, by a mean 1.6 to 1.9 eV a molecule (47% to 57% of the mean size). Their spread doesn't show this error, and how it's shared among the steps is unknown.", "A random 75 early fragments were searched again, about three times as hard and from another seed. In rev-vdW-DF2 that found a state over 0.1 eV lower (3% of a mean formation energy) in 6 of them, by at most 0.8 eV. The larger ones among them had had about 50 to 65 starts on PET-MAD, where later ones have 112."], "first_starts_that_became_something_else_on_PET-MAD": {"MoO2* + F*": 8, "MoOF* + O*": 6}, "adsorption_energy_eV": {"reaction": "MoO2F(g) → MoO2F*", "unpaired_electrons_in_the_gas": 1, "rev-vdW-DF2": -5.31, "r²SCAN+rVV10": -5.7, "optB88-vdW": -5.28, "RPBE": -3.82, "range": "1.88 eV, 37% of their mean size (0.42 eV without RPBE)", "signs": "agree"}, "formation_energy_eV": {"reaction": "Mo(solid) + HF(g) + 2 H2O(g) → MoO2F* + 2.5 H2(g)", "rev-vdW-DF2": -3.46, "r²SCAN+rVV10": -3.66, "optB88-vdW": -3.75, "RPBE": -2.45, "range": "1.30 eV, 39% of their mean size (0.29 eV without RPBE)", "signs": "agree"}, "desorption": {"about": "Whole, by detailed balance with an ideal gas, assuming that every collision sticks with no barrier, on 15 sites a nm². It may react sooner. The adsorbate's atoms vibrate harmonically on a rigid slab, with imaginary modes and those under 50 cm⁻¹ raised to that, which understates the entropy of what is loosely bound.", "°C": [200, 300, 400], "rev-vdW-DF2_zero_point_change_on_adsorbing_eV": 0.01, "free_energy_of_adsorption_at_10_Pa_eV": {"rev-vdW-DF2": [-3.9, -3.62, -3.34], "r²SCAN+rVV10": [-4.29, -4.01, -3.73], "optB88-vdW": [-3.87, -3.59, -3.3], "RPBE": [-2.41, -2.13, -1.85]}, "log10_rate_constant_per_s": {"rev-vdW-DF2": [-37.8, -28.0, -21.2], "r²SCAN+rVV10": [-41.9, -31.5, -24.2], "optB88-vdW": [-37.4, -27.7, -21.0], "RPBE": [-21.9, -14.9, -10.1], "range": [20.0, 16.6, 14.1], "range_without_RPBE": [4.5, 3.8, 3.2]}}, "in_rev-vdW-DF2": {"bonded": "Mo to 4 Mo; O to 3 Mo (×2)", "bonds_to_the_slab_Å": {"Mo1–Mo(s)": [2.49, 2.49, 2.82, 2.83], "O3–Mo(s)": [2.12, 2.13, 2.14], "O4–Mo(s)": [2.12, 2.13, 2.14]}, "own_bonds_Å": {"Mo1–F2": 1.9, "Mo1–O3": 2.15, "Mo1–O4": 2.15}, "bader_charge_e": -1.78, "bader_charges_e": {"Mo1": 1.06, "F2": -0.63, "O3": -1.11, "O4": -1.11}, "work_function_eV": {"clean": 4.84, "with_it": 5.37}, "d_band_centre_of_the_bonded_atoms_when_clean_eV": -0.21, "largest_move_of_a_slab_atom_Å": 0.15, "wavenumbers_cm-1": "42 68 129 177 180 296 319 346 373 448 449 605", "poses_and_their_eV_above_it_on_the_structures_mesh": [["Mo to 4 Mo; O to 3 Mo (×2)", 0.0], ["Mo to 4 Mo; O to 3 Mo (×2)", 0.21], ["Mo to 4 Mo; O to 3 Mo (×2)", 0.27]], "structure_Å": "Mo1 0.00 0.00 1.83; F2 -0.01 0.01 3.73; O3 -0.30 2.09 1.39; O4 0.31 -2.08 1.39; Mo(s) 1.82 -1.31 0.12; Mo(s) 1.05 1.29 -0.03; Mo(s) -1.04 -1.29 -0.03; Mo(s) -1.82 1.31 0.12; Mo(s) -0.04 3.80 0.14; Mo(s) 0.05 -3.80 0.14"}, "run_times": ["a search for a fragment's poses with the learned potential PET-MAD (68 atoms): 347 s on 16 vCPUs (AMD EPYC).", "relaxations with a learned potential, and not DFT (68 atoms): 6 s on one shared H100.", "rev-vdW-DF2 relaxation of a slab, 6 runs (64 to 68 atoms): 29 to 213 s each on 16 vCPUs (AMD EPYC).", "rev-vdW-DF2 single point on a slab, with a search for lower electronic states, 3 runs (64 to 68 atoms): 19 to 292 s each on 16 vCPUs (AMD EPYC).", "r²SCAN+rVV10 single point on a slab, with a search for lower electronic states, 2 runs (64 to 68 atoms): 123 to 286 s each on 16 vCPUs (AMD EPYC, Intel Xeon).", "optB88-vdW single point on a slab, with a search for lower electronic states, 2 runs (64 to 68 atoms): 37 to 54 s each on 16 vCPUs (AMD EPYC, Intel Xeon).", "RPBE single point on a slab, with a search for lower electronic states, 2 runs (64 to 68 atoms): 32 to 45 s each on 16 vCPUs (AMD EPYC).", "rev-vdW-DF2 force constants of an adsorbate by finite differences in the DFT code (68 atoms): 586 s on 16 vCPUs (Intel Xeon)."]}